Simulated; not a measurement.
{"formula": "Ca2MnFeO5", "space_group": "Pnma", "property": "magnetocrystalline anisotropy and orbital moments", "method": {"name": "r²SCAN with spin–orbit coupling, in the projected form, by second variation, without the spins' canting", "program": "dft", "known_error": "Our tests hardly cover such a crystal, and so don't give its error. r²SCAN has no unique form for spins that can tilt. On 60 random magnets with small cells, in the DFT code but with older PAW data and coarser k-meshes, the spin–orbit part in its multicollinear form, which we trust less, differed from the projected form's by a median of 21%, and had the other sign for 6."}, "notes": ["In the calculated order, spins are opposed in all of the Fe–Fe pairs at 3.35 Å and in all of the Mn–Mn pairs at 3.79 Å. The real crystal's pattern can be another.", "The anisotropy is for 0 K, and includes the dipolar energy. We haven't tested the orbital moments against measurements.", "An element's sites are numbered as they come in the structure.", "The remaining notes are on the crystal's structure and ground state.", "In our tests on oxides, the gap in r²SCAN with a U missed measured ones by 0.5 eV on average, and was about as often too wide as too narrow.", "r²SCAN+U can choose the wrong magnetic order, or give one to a crystal that really has none."], "caution": "Some of these results are doubtful; see the notes after them.", "structure": {"cell": {"a": 5.283, "b": 15.433, "c": 5.426}, "sites": [["Ca", "8d", 0.0228, 0.1109, 0.4804], ["Mn", "4a", 0, 0, 0], ["Fe", "4c", 0.0534, 0.25, 0.9404], ["O", "4c", 0.4121, 0.25, 0.8854], ["O", "8d", 0.0288, 0.6425, 0.9319], ["O", "8d", 0.226, 0.5142, 0.2749]], "relaxed_in": "r²SCAN+U (U = 1.7 eV on Mn and 2.5 eV on Fe)", "starting_structure": "a calculated one from the Materials Project"}, "values": {"anisotropy_constant_MJ_per_m3": 0.81, "anisotropy_energy_meV_per_magnetic_atom": 0.28, "easy_axis": "b", "hard_axis": "c", "direction_is_clear_of_the_known_error": null, "orbital_moments_μB": {"spins along b": {"Mn": -0.021, "Fe": 0.017, "O2": 0.0}, "spins along a": {"Mn": -0.002, "Fe": 0.018, "O2": 0.002}}}, "ground_state": {"method": "r²SCAN+U", "program": "dft", "energy_above_hull_meV_per_atom": 6, "magnetic_order": "antiferromagnetic"}, "notes_on_the_results": {"notes": ["These values may be far off, even in sign, since it is an insulator whose Mn has 4 of one spin's d orbitals, and none of the other's, over 80% full.", "Spin–orbit coupling is added to the collinear state by second variation. In r²SCAN the spin moments within atomic spheres are Mn ±3.11, Fe ±3.53, O2 ±0.15 μB. This calculation leaves out the U, so its moments and gap differ from the ground state's. The magnetic atoms are taken to be those of Mn and Fe. Without spin–orbit coupling, and on a rough k-mesh, the gap is about 0.9 eV.", "The easiest direction comes out as b. Spins along a cost 0.280 meV per magnetic atom more, and along c, the hardest, 0.294. The barrier between the first two is K = 0.81 MJ/m³. In our tests on insulators semilocal functionals have missed by as much as this K, so which direction is easiest is in some doubt.", "In meV per magnetic atom, the energy along a less that along b is made of +0.271 from spin–orbit coupling in second variation and +0.009 from the dipolar fields between the atoms (without a sample's shape). Half the change in each element's spin–orbit energy is Ca +0.001, Mn +0.339, Fe −0.041, O −0.024. That splits what two elements cause together equally between them, and would add up to the first part if second order were exact.", "Orbital moments are means over a site's atoms, projected on orthogonalised (Löwdin) atomic orbitals, in second variation, and positive where parallel to the atom's spin.", "The dipolar part is summed over the spin density of the run without spin–orbit coupling. It leaves out each atom's field on itself, taking an atom to be all the points that lie nearest to it. With touching spheres as the atoms, it would be +0.010 meV per magnetic atom, in place of +0.009.", "In its projected form, r²SCAN sees the spin density only along the direction that is being tested, so a tilt of the spins away from that direction has no exchange field. Symmetry lets the spins cant when they lie along some of these directions. The projected form leaves out the energy of that canting, which can exceed the whole anisotropy, and reverse its sign. Second variation in the multicollinear form, which includes canting but can also give an ion a false anisotropy, above all one of spin ½, would make the whole energy along a less that along b +0.287 meV per magnetic atom, in place of +0.280.", "The finest k-mesh has 288 points, with a smearing of 0.05 eV. The directions are compared by their free energies at that smearing. The PAW data and the cutoff, of 594 eV, are the defaults of the DFT code."]}, "run_times": {"this_property": ["r²SCAN single point, 2 runs (36 atoms, spin-polarised): 35 s (18 k-points) and 53 s (36 k-points) on 8 vCPUs (Intel Xeon).", "NumPy and SciPy, dipolar sum over the spin density: 34 s on 8 vCPUs (Intel Xeon).", "r²SCAN single point with force-theorem magnetic anisotropy, continued from the converged state, 3 runs (36 atoms, 36 k-points, spin-polarised): from 2.4 min to 9.0 min (288-point k-mesh for the non-self-consistent bands) on 8 vCPUs (Intel Xeon), summing to 20 min.", "Together these used 2.9 vCPU-hours."]}}